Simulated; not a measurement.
{"formula": "Hf3CuAl3Si2", "space_group": "P-62m", "property": "optical response and colour of a metal", "method": {"name": "r²SCAN", "program": "dft", "known_error": "In our tests on 21 metals, its reflectance near 633 nm missed the measured one by 4 percentage points in the median, but by 19 to 28 in copper, TiN and AuAl₂, and in an earlier test by 38 in VN."}, "notes": ["The spectrum is that of independent particles, without local fields or spin–orbit coupling. The free electrons' damping isn't calculated, but taken as 0.1 eV. The transitions between bands are smeared by 0.1 eV, and their lifetimes, which would smooth peaks and dips, are left out.", "A reflectance is a flat surface's at normal incidence, and the colour is that of its mirror reflection in daylight. They and ε are means over polarisations. The film is free-standing and has that mean ε, and the sunlight is AM1.5G. The sphere is far smaller than the wavelength, and a value for a range is a mean over photon energy.", "The lowest plasmon is taken as the first energy at which ε₁ rises through zero with an ε₂ under 2, or under 5 if that zero is sharp. The strongest peak of energy loss can lie far higher. Over 8 eV ε₁ often grazes zero, so the plasmon can be many eV wide, and another zero could have counted. Its energy hasn't been tested against measurement."], "values": {"unscreened_plasma_energy_of_free_electrons_eV": 1.82, "polarisation_of_plasmon_and_onset": "none, as they are those of the mean ε", "lowest_plasmon_eV": 17.99, "interband_onset_eV": null, "reflectance_percent": {"450 nm": 51, "550 nm": 52, "633 nm": 54, "650 nm": 54}, "permittivity_at_633_nm": {"ε1": 5.8, "ε2": 25}, "interband_ε2": {"0.5 eV": 70, "0.75 eV": 63, "1 eV": 42, "1.25 eV": 31, "1.5 eV": 27, "2 eV": 25, "3 eV": 21, "5 eV": 12}, "colour_CIELAB": {"L*": 78, "a*": 1, "b*": 2, "C*": 2}, "sunlight_absorbed_by_an_opaque_piece_percent": 43, "daylight_through_a_10_nm_film_percent": 19, "width_of_hyperbolic_range_eV": 0.0, "absorption_of_a_small_sphere_in_water_um2_per_um3": {"400 to 700 nm": 11, "700 to 1350 nm": 4.3}, "mean_interband_ε2_from_800_to_2500_nm": 45}, "structure": {"cell": {"a": 6.687, "c": 3.741}, "sites": [["Hf", "3f", 0.3959, 0, 0], ["Cu", "1a", 0, 0, 0], ["Al", "3g", 0.7527, 0, 0.5], ["Si", "2d", "1/3", "2/3", 0.5]], "relaxed_in": "r²SCAN", "starting_structure": "a calculated one from the Alexandria database"}, "ground_state": {"method": "r²SCAN", "program": "dft", "energy_above_hull_meV_per_atom": 42, "magnetic_order": "none"}, "notes_on_the_results": {"notes": ["The mean ε₁ first rises through zero at 0.12 eV, but with an ε₂ of 190 that is too damped to count as a plasmon. The lowest zero that is sharp, or has little loss, is the plasmon at 17.99 eV.", "The mean ε₂ of the transitions between bands is already over 1 at 0.3 eV, the lowest energy that is looked at, so no onset is given. A clear window, in which it stays under 1 just above the plasmon, is looked for only where the plasmon lies under 5 eV.", "At 633 nm, depending on the polarisation, it reflects 57% across c and 48% along c, a contrast of 9 points.", "The absorption of a small sphere of it in water has no strong, clear peak between 0.5 and 5 eV, but rises to 44 μm² per μm³ by 5 eV. The sphere's plasmon needs ε₁ near −3.5 and a small ε₂.", "From 2.99 eV to 4.27 eV, ε₁ is negative for one polarisation and positive for another, and that is the widest of several such stretches. But to count as hyperbolic it has to be larger in size than ε₂ in both, and no such range is 0.05 eV wide. Within that stretch it comes nearest at 3.40 eV, where ε is −3.9 + 17i across c and 7.6 + 18i along c.", "The remaining notes are on the crystal's structure and ground state.", "Spin–orbit coupling takes the ground state's density of states at the Fermi level from 0.20 to 0.15 per eV per atom."]}, "run_times": {"this_property": ["r²SCAN single point with independent-particle optics (9 atoms, 588 k-points, 117 bands, k·p interpolation between the k-points): 76 s on 4 vCPUs (AMD EPYC)."]}}